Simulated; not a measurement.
{"formula": "AgPd2S3", "space_group": "P-3m1", "property": "relaxed structure and formation energy", "method": {"name": "r²SCAN", "program": "dft", "known_error": "On compounds other than oxides and halides in our tests, it missed measured formation enthalpies by 0.06 eV per atom and volumes by 1.6% on average. Its competing phases and elements may have used one too. Put on one zero, their energies agreed within 0.13 meV per atom in nine of ten, but about one magnetic run in fifty ended in another state."}, "notes": ["A learned potential took the relaxation's first steps, and DFT finished it. No distortion of lower symmetry was looked for, except any that an order of spins or orbitals brings, so the crystal may be unstable against one.", "The hull is built from a list of measured and predicted phases of these elements, in the same method. Most of those were relaxed by a learned potential and then loosely by DFT, which in a few left the potential's cell as it was.", "In our tests the cohesive energies of 22 transition metals missed by 0.4 eV per atom on average, and a compound carries its elements' errors in proportion.", "A label such as Pd1 counts that element's sites, in the structure's order.", "Our list of phases has no other structure of this formula, so none was compared.", "r²SCAN puts Cu's and Ag's filled d levels too high, so such a compound's gap is typically 0.6 to 1.1 eV too narrow, and can close."], "caution": "Some of these results are doubtful; see the notes after them.", "values": {"formation_energy_eV_per_atom": -0.322, "energy_above_hull_meV_per_atom": 29, "cohesive_energy_eV_per_atom": 3.64, "band_gap_eV": 0.17, "gap_is_direct": false, "least_direct_gap_eV": 0.36, "density_g_per_cm3": 6.26, "volume_Å3_per_atom": 18.42, "magnetic_order": "none", "dimensions_of_bonding": 3, "is_polar": false, "nearest_neighbours_Å": {"Pd–S": 2.33, "Ag–S": 2.77}, "neighbours": {"Ag": "3 S at 2.77 Å and 3 Pd at 2.84 Å", "Pd1": "6 S at 2.43 Å [PdS₆ octahedron, angles 83 to 97°]", "Pd2": "4 S at 2.33 Å and 2 Ag at 2.84 Å [PdS₄ square]", "S": "3 Pd (2 at 2.33 and 1 at 2.43 Å) and 1 Ag at 2.77 Å"}, "shortest_distances_of_other_pairs_Å": {"Pd–Pd": 3.52}, "lowest_mixture_of_other_formulas": [{"formula": "PdS", "space_group": "P4_2/m", "share_of_atoms": 0.5, "formation_energy_eV_per_atom": -0.467, "structure_is_from": "the Materials Project"}, {"formula": "Ag2S", "space_group": "Cmcm", "share_of_atoms": 0.25, "formation_energy_eV_per_atom": -0.125, "structure_is_from": "the Materials Project"}, {"formula": "PdS2", "space_group": "Pbca", "share_of_atoms": 0.25, "formation_energy_eV_per_atom": -0.344, "structure_is_from": "the Materials Project"}], "energy_above_that_mixture_meV_per_atom": 29}, "structure": {"cell": {"a": 7.032, "c": 5.161}, "sites": [["Ag", "2d", "1/3", "2/3", 0.3837], ["Pd", "1a", 0, 0, 0], ["Pd", "3e", 0.5, 0, 0], ["S", "6i", 0.173, 0.827, 0.7654]], "relaxed_in": "r²SCAN", "before_relaxation": {"source": "a calculated one from the Alexandria database", "space_group": "P-3m1", "cell": {"a": 7.105, "c": 5.174}, "sites": [["Ag", "2d", "1/3", "2/3", 0.388], ["Pd", "1a", 0, 0, 0], ["Pd", "3e", 0.5, 0, 0], ["S", "6i", 0.1735, 0.8265, 0.767]]}}, "notes_on_the_results": {"notes": ["With a gap as narrow as this crystal's, r²SCAN can put the wrong valley lowest, as it does in Ge.", "Through its 3 S, Ag shares edges with 3 Pd, and corners with 3 Pd. Through its 6 S, Pd1 shares edges with 6 Pd, and corners with 6 Ag. Through its 4 S, Pd2 shares edges with 2 Ag and 2 Pd, and corners with 4 Pd (Pd–S–Pd 98°).", "The formation energy is relative to fcc Ag, fcc Pd (ferromagnetic in r²SCAN, unlike the real metal; the moments lower that metal by about 10 meV per Pd atom) and orthorhombic S₈.", "No lower state came from starting with parallel or opposed spins.", "The band gap is indirect, from a point near k = (0.33, 0.33, 0.29) to M. The least direct gap lies at L. Here k is in the reciprocal axes of the conventional cell."]}, "run_times": {"relaxation_and_ground_state": ["The learned potential PET-MAD, first guess at the structure, which DFT may not use (12 atoms): 8 s on 4 vCPUs (Intel Xeon).", "r²SCAN single point, 8 runs: from 7 s (12 atoms, 60 k-points, light settings) to 24 s (24 atoms, 36 k-points, spin-polarised, light settings) on 4 vCPUs (AMD EPYC), summing to 95 s.", "r²SCAN single point, 2 runs (24 atoms, spin-polarised, light settings): 12 s (36 k-points) and 14 s (30 k-points) on 16 vCPUs (AMD EPYC).", "r²SCAN relaxation (12 atoms, 96 k-points, 5 steps): 16 s on 4 vCPUs (AMD EPYC).", "r²SCAN single point with band energies (12 atoms, 150 k-points, bands at 71 k-points): 9 s on 16 vCPUs (AMD EPYC).", "r²SCAN single point with band energies (12 atoms, 150 k-points, bands at 36 k-points): 16 s on 4 vCPUs (AMD EPYC).", "Together these used 18 vCPU-minutes."]}}